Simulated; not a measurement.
{"pair": "Co–I", "atomic_numbers": [27, 53], "series": ["Short-range repulsion between Co and another atom", "Short-range repulsion between I and another atom"], "about": "The energy of two neutral atoms as they're pushed together, over that of the separate atoms in the same method. It sets how an ion scatters and slows in plasma etching, sputtering and implantation. Each value is that of the lowest electronic state found with the nuclei at rest. A real collision can be too fast to stay in that state, and can eject electrons, and in a solid the neighbours change the last few eV.", "method": "All-electron calculations in PySCF, spin-unrestricted, with scalar relativity (spin-free X2C), Gaussian nuclei, density fitting and no spin–orbit coupling. The basis is Dyall's uncontracted all-electron triple-zeta one, to which we added even-tempered diffuse functions, and d and f functions in its gaps. It has no counterpoise correction. Of the functionals, r²SCAN is the main one, and only ωB97M-V has a term for dispersion.", "search": "At each distance r²SCAN searched the spins and the numbers of filled σ, π, δ and φ orbitals, in the like double-zeta basis, with real orbitals and the symmetry C2v. It moved one electron at a time, tried the neighbouring distances' configurations and orbitals, and tried opposite spins on the two atoms. The other methods ranked up to twelve of its configurations within 2 eV of its lowest, in that basis. Its own lowest few and each of theirs were then run in the triple-zeta basis, where each method gives its lowest. They all start from r²SCAN's orbitals, so they can miss a state that it puts higher or lacks, as where Hartree–Fock would part the two spins further, or slide into another of the same symmetry. No solution's stability was tested, so one may be a saddle point, and too high. For each free atom, up to eight within 2 eV were run in every method. A d-block atom was also run from every high-spin filling of its s and d orbitals, and of their hybrids. Under about 100 eV, Hartree–Fock then made a like search of its own for the pair, and gives the lower of its two results. MP2 and CCSD(T) weren't run on that search's states.", "correlated_methods": "CCSD(T) is unrestricted MP2 in the triple-zeta basis, plus the difference between CCSD(T) and MP2 in the double-zeta one, without its highest empty orbitals. For the pair it's the lowest over the configurations that are lowest in r²SCAN, ωB97M-V or MP2. A run with an amplitude over 0.6 has broken down, and isn't counted, for the pair or for an atom. CCSD(T) also needs the same Hartree–Fock determinant in both bases. So under 100 eV it isn't given where a jump in the difference between their MP2 correlation energies suggests otherwise, as at about 0.2% of points. MP2 and CCSD(T) correlate the outer 32 of the 80 electrons, and are given only at distances where a gap still lies between those and the rest. In MP2 tests of four heavy pairs that freeze shallow shells, that raised the repulsion by up to 4% at 20 to 110 eV, and by up to 16% at a few eV.", "formulas": "ZBL, Kr–C and Molière aren't calculations of this pair. They're the general screened Coulomb formulas that simulators of sputtering and implantation use, with the last two on Firsov's screening length, as in SDTrimSP's manual (Mutzke et al., report IPP 2019-02).", "numerical_checks": "A sample of 89 pairs was searched again, about twice as widely. Atoms with open d shells are the hardest to search, and there is one such atom in 39 of those pairs, and two in 14. Of the sample's 1845 distances, the second search was over 0.05 eV lower at 5 (at worst by 0.08 eV, for Mg–La at 2.2 Å, or 4% of its energy of 2.11 eV), and the first at 4 (at worst by 0.12 eV, for Br–Zr at 2 Å, or 7.1% of its energy of -1.67 eV). At 24 test geometries of 12 pairs, a much finer grid, exact integrals on the same density, and dropping fewer nearly dependent functions each moved r²SCAN's repulsion by at most 0.004 eV, and at most 0.7%.", "lab_check": "This sort of pair hasn't been checked against measurements, which we have only for pairs of noble gases. Pairs of noble gases missed our check against 26 curves of 14 pairs, which were fitted to the scattering of fast beams between 1954 and 1974, and mostly come from one review (Leonas, Sov. Phys. Usp. 15, 266 (1973)). At the middles of those curves, from 0.4 to 78 eV, r²SCAN's closest approach is off by a mean 5.4% (the mark was 5%, the signed mean is +3.7% and the worst 13%), CCSD(T)'s by 5.4% and the ZBL formula's by 9.7%. In its changes between pairs, of a mean 0.61 Å, r²SCAN is off by 21% (the mark was a third), with the right sign in 219 of the 222 over 0.1 Å.", "doubts": ["CCSD(T) puts the free Co atom's configuration that is lowest in r²SCAN 0.7 eV over another. So the two methods' curves end in unlike atoms, and r²SCAN's last few eV are less sure, as are the formulas' errors against them."], "free_atoms_in_r²SCAN": {"Co": {"spin": 3, "highest_filled_level_eV": -4.22}, "I": {"spin": 1, "highest_filled_level_eV": -7.0}}, "energies_eV": [{"distance_Å": 0.3, "r²SCAN": 8836.4, "LDA": 8813.0, "PBE0": 8831.0, "ωB97M-V": 8836.2, "Hartree–Fock": 8848.0, "MP2": 8846.2, "ZBL": 9048.3, "Kr–C": 8694.9, "Molière": 9159.2}, {"distance_Å": 0.35, "r²SCAN": 5956.2, "LDA": 5935.4, "PBE0": 5952.4, "ωB97M-V": 5957.5, "Hartree–Fock": 5970.6, "ZBL": 6081.5, "Kr–C": 5845.7, "Molière": 6432.4}, {"distance_Å": 0.4, "r²SCAN": 4173.1, "LDA": 4155.7, "PBE0": 4170.2, "ωB97M-V": 4174.6, "Hartree–Fock": 4185.5, "ZBL": 4229.4, "Kr–C": 4056.7, "Molière": 4660.4}, {"distance_Å": 0.45, "r²SCAN": 2987.9, "LDA": 2973.5, "PBE0": 2985.5, "ωB97M-V": 2989.2, "Hartree–Fock": 2999.5, "ZBL": 3022.9, "Kr–C": 2888.0, "Molière": 3452.6}, {"distance_Å": 0.5, "r²SCAN": 2132.5, "LDA": 2120.7, "PBE0": 2130.6, "ωB97M-V": 2133.8, "Hartree–Fock": 2141.7, "ZBL": 2209.3, "Kr–C": 2100.1, "Molière": 2600.1}, {"distance_Å": 0.6, "r²SCAN": 1143.4, "LDA": 1135.2, "PBE0": 1142.7, "ωB97M-V": 1145.1, "Hartree–Fock": 1151.9, "ZBL": 1243.2, "Kr–C": 1168.6, "Molière": 1526.6}, {"distance_Å": 0.7, "r²SCAN": 665.3, "LDA": 658.9, "PBE0": 665.3, "ωB97M-V": 667.3, "Hartree–Fock": 674.4, "ZBL": 737.3, "Kr–C": 685.3, "Molière": 925.3}, {"distance_Å": 0.8, "r²SCAN": 409.5, "LDA": 404.1, "PBE0": 409.8, "ωB97M-V": 411.5, "Hartree–Fock": 419.0, "ZBL": 454.6, "Kr–C": 417.9, "Molière": 573.3}, {"distance_Å": 0.9, "r²SCAN": 255.1, "LDA": 250.2, "PBE0": 255.7, "ωB97M-V": 257.1, "Hartree–Fock": 265.7, "MP2": 255.4, "CCSD(T)": 258.2, "ZBL": 288.9, "Kr–C": 262.3, "Molière": 361.0}, {"distance_Å": 1.0, "r²SCAN": 156.9, "LDA": 152.7, "PBE0": 157.5, "ωB97M-V": 158.5, "Hartree–Fock": 166.3, "MP2": 155.9, "CCSD(T)": 158.9, "ZBL": 188.3, "Kr–C": 168.2, "Molière": 230.2}, {"distance_Å": 1.1, "r²SCAN": 97.78, "LDA": 94.06, "PBE0": 98.37, "ωB97M-V": 99.09, "Hartree–Fock": 106.2, "MP2": 95.89, "CCSD(T)": 99.07, "ZBL": 125.4, "Kr–C": 109.7, "Molière": 148.3}, {"distance_Å": 1.2, "r²SCAN": 62.94, "LDA": 59.65, "PBE0": 63.67, "ωB97M-V": 64.2, "Hartree–Fock": 70.4, "MP2": 60.54, "CCSD(T)": 63.98, "ZBL": 85.12, "Kr–C": 72.43, "Molière": 96.33}, {"distance_Å": 1.3, "r²SCAN": 39.94, "LDA": 36.99, "PBE0": 40.66, "ωB97M-V": 41.37, "Hartree–Fock": 46.85, "MP2": 39.72, "CCSD(T)": 41.1, "ZBL": 58.8, "Kr–C": 48.31, "Molière": 63.01}, {"distance_Å": 1.4, "r²SCAN": 24.85, "LDA": 22.19, "PBE0": 25.53, "ωB97M-V": 26.13, "Hartree–Fock": 30.93, "MP2": 24.71, "CCSD(T)": 25.83, "ZBL": 41.27, "Kr–C": 32.47, "Molière": 41.46}, {"distance_Å": 1.5, "r²SCAN": 15.06, "LDA": 12.64, "PBE0": 15.68, "ωB97M-V": 16.16, "Hartree–Fock": 20.49, "MP2": 14.93, "CCSD(T)": 15.9, "ZBL": 29.39, "Kr–C": 21.97, "Molière": 27.42}, {"distance_Å": 1.6, "r²SCAN": 8.554, "LDA": 6.428, "PBE0": 9.044, "ωB97M-V": 9.431, "Hartree–Fock": 13.51, "MP2": 8.348, "CCSD(T)": 9.332, "ZBL": 21.21, "Kr–C": 14.94, "Molière": 18.21}, {"distance_Å": 1.8, "r²SCAN": 1.274, "LDA": -0.184, "PBE0": 1.718, "ωB97M-V": 1.991, "Hartree–Fock": 5.537, "MP2": 1.031, "CCSD(T)": 1.993, "ZBL": 11.45, "Kr–C": 7.001, "Molière": 8.13}, {"distance_Å": 2.0, "r²SCAN": -1.779, "LDA": -2.868, "PBE0": -1.391, "ωB97M-V": -1.195, "Hartree–Fock": 1.202, "MP2": -1.99, "CCSD(T)": -1.083, "ZBL": 6.424, "Kr–C": 3.325, "Molière": 3.674}, {"distance_Å": 2.2, "r²SCAN": -2.877, "LDA": -3.712, "PBE0": -2.544, "ωB97M-V": -2.391, "Hartree–Fock": -0.801, "MP2": -3.014, "CCSD(T)": -2.186, "ZBL": 3.719, "Kr–C": 1.596, "Molière": 1.677}], "closest_approach": {"about": "The turning point of a head-on collision with that energy in the centre-of-mass frame, by interpolating each method's energies.", "values": [{"energy_eV": 1, "distance_Å": {"r²SCAN": 1.812, "LDA": 1.748, "PBE0": 1.833, "ωB97M-V": 1.846, "Hartree–Fock": 2.014, "MP2": 1.801, "CCSD(T)": 1.847, "ZBL": 2.717, "Kr–C": 2.329, "Molière": 2.333}, "formulas'_errors_in_%_of_r²SCAN's_distance": {"ZBL": 49.9, "Kr–C": 28.5, "Molière": 28.7}, "of_the_methods_but_Hartree–Fock": {"spread_in_%_of_r²SCAN's_distance": 5.5, "against_ZBL": "all stop the atoms closer together"}}, {"energy_eV": 3, "distance_Å": {"r²SCAN": 1.734, "LDA": 1.682, "PBE0": 1.75, "ωB97M-V": 1.76, "Hartree–Fock": 1.9, "MP2": 1.726, "CCSD(T)": 1.76, "ZBL": 2.281, "Kr–C": 2.028, "Molière": 2.051}, "formulas'_errors_in_%_of_r²SCAN's_distance": {"ZBL": 31.5, "Kr–C": 16.9, "Molière": 18.3}, "of_the_methods_but_Hartree–Fock": {"spread_in_%_of_r²SCAN's_distance": 4.5, "against_ZBL": "all stop the atoms closer together"}}, {"energy_eV": 10, "distance_Å": {"r²SCAN": 1.574, "LDA": 1.537, "PBE0": 1.583, "ωB97M-V": 1.59, "Hartree–Fock": 1.672, "MP2": 1.571, "CCSD(T)": 1.588, "ZBL": 1.846, "Kr–C": 1.705, "Molière": 1.748}, "formulas'_errors_in_%_of_r²SCAN's_distance": {"ZBL": 17.3, "Kr–C": 8.3, "Molière": 11.1}, "of_the_methods_but_Hartree–Fock": {"spread_in_%_of_r²SCAN's_distance": 3.3, "against_ZBL": "all stop the atoms closer together"}}, {"energy_eV": 30, "distance_Å": {"r²SCAN": 1.361, "LDA": 1.342, "PBE0": 1.366, "ωB97M-V": 1.37, "Hartree–Fock": 1.407, "MP2": 1.36, "CCSD(T)": 1.368, "ZBL": 1.494, "Kr–C": 1.42, "Molière": 1.478}, "formulas'_errors_in_%_of_r²SCAN's_distance": {"ZBL": 9.8, "Kr–C": 4.4, "Molière": 8.6}, "of_the_methods_but_Hartree–Fock": {"spread_in_%_of_r²SCAN's_distance": 2.1, "against_ZBL": "all stop the atoms closer together"}}, {"energy_eV": 100, "distance_Å": {"r²SCAN": 1.095, "LDA": 1.087, "PBE0": 1.096, "ωB97M-V": 1.098, "Hartree–Fock": 1.114, "MP2": 1.091, "CCSD(T)": 1.098, "ZBL": 1.158, "Kr–C": 1.122, "Molière": 1.191}, "formulas'_errors_in_%_of_r²SCAN's_distance": {"ZBL": 5.7, "Kr–C": 2.5, "Molière": 8.8}, "of_the_methods_but_Hartree–Fock": {"spread_in_%_of_r²SCAN's_distance": 1.0, "against_ZBL": "all stop the atoms closer together"}}, {"energy_eV": 300, "distance_Å": {"r²SCAN": 0.866, "LDA": 0.862, "PBE0": 0.866, "ωB97M-V": 0.867, "Hartree–Fock": 0.873, "ZBL": 0.891, "Kr–C": 0.871, "Molière": 0.941}, "formulas'_errors_in_%_of_r²SCAN's_distance": {"ZBL": 3.0, "Kr–C": 0.6, "Molière": 8.7}, "of_the_methods_but_Hartree–Fock": {"spread_in_%_of_r²SCAN's_distance": 0.6, "against_ZBL": "all stop the atoms closer together"}}, {"energy_eV": 1000, "distance_Å": {"r²SCAN": 0.624, "LDA": 0.622, "PBE0": 0.623, "ωB97M-V": 0.624, "Hartree–Fock": 0.625, "ZBL": 0.641, "Kr–C": 0.628, "Molière": 0.684}, "formulas'_errors_in_%_of_r²SCAN's_distance": {"ZBL": 2.7, "Kr–C": 0.8, "Molière": 9.7}, "of_the_methods_but_Hartree–Fock": {"spread_in_%_of_r²SCAN's_distance": 0.3, "against_ZBL": "all stop the atoms closer together"}}, {"energy_eV": 3000, "distance_Å": {"r²SCAN": 0.4494, "LDA": 0.4487, "PBE0": 0.4493, "ωB97M-V": 0.4495, "Hartree–Fock": 0.45, "ZBL": 0.4512, "Kr–C": 0.4442, "Molière": 0.4745}, "formulas'_errors_in_%_of_r²SCAN's_distance": {"ZBL": 0.4, "Kr–C": -1.1, "Molière": 5.6}, "of_the_methods_but_Hartree–Fock": {"spread_in_%_of_r²SCAN's_distance": 0.2, "against_ZBL": "all stop the atoms closer together"}}]}, "momentum_transfer_cross_section": {"about": "The classical scattering integral of 1 − cos θ over the impact area, at that energy in the centre-of-mass frame, by our own quadrature. A calculated curve counts only where it's positive, so the pair's attraction is left out. The nuclear stopping is the energy that the moving atom loses to one at rest, integrated over the impact area, and so is that area times half its loss in a head-on collision. It's for the elements' mean masses, and leaves out electronic stopping.", "values": [{"energy_eV": 100, "area_Å²": {"r²SCAN": 4.37, "LDA": 4.29, "PBE0": 4.39, "ωB97M-V": 4.4, "Hartree–Fock": 4.55, "MP2": 4.33, "CCSD(T)": 4.4, "ZBL": 4.91, "Kr–C": 4.57, "Molière": 5.08}, "formulas'_errors_in_%_of_r²SCAN's_area": {"ZBL": 12.3, "Kr–C": 4.6, "Molière": 16.2}, "nuclear_stopping": {"Co on I": {"energy_in_the_laboratory_eV": 146, "eV_Å²": {"r²SCAN": 277.0, "ZBL": 311.0}}, "I on Co": {"energy_in_the_laboratory_eV": 315, "eV_Å²": {"r²SCAN": 597.0, "ZBL": 670.0}}}}, {"energy_eV": 300, "area_Å²": {"r²SCAN": 2.79, "LDA": 2.76, "PBE0": 2.79, "ωB97M-V": 2.79, "Hartree–Fock": 2.84, "ZBL": 2.98, "Kr–C": 2.84, "Molière": 3.27}, "formulas'_errors_in_%_of_r²SCAN's_area": {"ZBL": 7.0, "Kr–C": 1.9, "Molière": 17.5}, "nuclear_stopping": {"Co on I": {"energy_in_the_laboratory_eV": 439, "eV_Å²": {"r²SCAN": 530.0, "ZBL": 567.0}}, "I on Co": {"energy_in_the_laboratory_eV": 946, "eV_Å²": {"r²SCAN": 1140.0, "ZBL": 1220.0}}}}, {"energy_eV": 1000, "area_Å²": {"r²SCAN": 1.52, "LDA": 1.51, "PBE0": 1.52, "ωB97M-V": 1.52, "Hartree–Fock": 1.53, "ZBL": 1.6, "Kr–C": 1.54, "Molière": 1.82}, "formulas'_errors_in_%_of_r²SCAN's_area": {"ZBL": 5.2, "Kr–C": 1.1, "Molière": 19.8}, "nuclear_stopping": {"Co on I": {"energy_in_the_laboratory_eV": 1464, "eV_Å²": {"r²SCAN": 964.0, "ZBL": 1010.0}}, "I on Co": {"energy_in_the_laboratory_eV": 3153, "eV_Å²": {"r²SCAN": 2080.0, "ZBL": 2180.0}}}}, {"energy_eV": 3000, "area_Å²": {"r²SCAN": 0.805, "LDA": 0.802, "PBE0": 0.804, "ωB97M-V": 0.805, "Hartree–Fock": 0.807, "ZBL": 0.828, "Kr–C": 0.801, "Molière": 0.937}, "formulas'_errors_in_%_of_r²SCAN's_area": {"ZBL": 2.9, "Kr–C": -0.5, "Molière": 16.4}, "nuclear_stopping": {"Co on I": {"energy_in_the_laboratory_eV": 4393, "eV_Å²": {"r²SCAN": 1530.0, "ZBL": 1580.0}}, "I on Co": {"energy_in_the_laboratory_eV": 9460, "eV_Å²": {"r²SCAN": 3300.0, "ZBL": 3390.0}}}}]}, "electronic_states": {"about": "In r²SCAN. The screening is the energy as a share of the bare nuclei's repulsion. The spin is the excess of electrons with one spin over those with the other, or 2S. Where S² is well over S(S + 1), the determinant mixes several spin states, and its spin needn't be the true ground state's. Other methods' spins are given where their lowest configuration's differs. A dipole is positive if the second atom's end is. The next configuration's energy is over the lowest's, and is given only where one that was run lies within 1 eV. It has to differ in its numbers of σ, π, δ or φ electrons, or of doubly filled orbitals.", "values": [{"distance_Å": 0.3, "screening": 0.129, "electrons": "32 σ, 32 π, 12 δ, 4 φ", "spin": 0, "S²": 0.0, "highest_filled_level_eV": -3.29, "dipole_D": 0.28, "starts_tried": 14}, {"distance_Å": 0.35, "screening": 0.101, "electrons": "30 σ, 36 π, 12 δ, 2 φ", "spin": 0, "S²": 1.0, "highest_filled_level_eV": -3.79, "dipole_D": 1.46, "spin_in_other_methods": {"LDA": 2, "PBE0": 2, "ωB97M-V": 2, "Hartree–Fock": 2}, "next_configuration_eV": 0.94, "starts_tried": 25}, {"distance_Å": 0.4, "screening": 0.081, "electrons": "31 σ, 36 π, 12 δ, 1 φ", "spin": 2, "S²": 2.01, "highest_filled_level_eV": -4.37, "dipole_D": 1.22, "spin_in_other_methods": {"Hartree–Fock": 0}, "next_configuration_eV": 0.75, "starts_tried": 13}, {"distance_Å": 0.45, "screening": 0.0653, "electrons": "32 σ, 36 π, 12 δ", "spin": 0, "S²": 0.0, "highest_filled_level_eV": -7.07, "dipole_D": -0.8, "starts_tried": 7}, {"distance_Å": 0.5, "screening": 0.0517, "electrons": "32 σ, 36 π, 12 δ", "spin": 0, "S²": 0.0, "highest_filled_level_eV": -7.18, "dipole_D": -0.85, "starts_tried": 5}, {"distance_Å": 0.6, "screening": 0.0333, "electrons": "32 σ, 36 π, 12 δ", "spin": 0, "S²": 0.0, "highest_filled_level_eV": -6.96, "dipole_D": -1.34, "starts_tried": 5}, {"distance_Å": 0.7, "screening": 0.0226, "electrons": "32 σ, 36 π, 12 δ", "spin": 0, "S²": 0.0, "highest_filled_level_eV": -6.2, "dipole_D": -0.11, "starts_tried": 5}, {"distance_Å": 0.8, "screening": 0.0159, "electrons": "32 σ, 36 π, 12 δ", "spin": 0, "S²": 0.0, "highest_filled_level_eV": -5.66, "dipole_D": 1.28, "starts_tried": 5}, {"distance_Å": 0.9, "screening": 0.0111, "electrons": "32 σ, 36 π, 12 δ", "spin": 0, "S²": 0.0, "highest_filled_level_eV": -6.01, "dipole_D": -0.33, "starts_tried": 6}, {"distance_Å": 1.0, "screening": 0.00762, "electrons": "32 σ, 36 π, 12 δ", "spin": 0, "S²": 0.0, "highest_filled_level_eV": -6.3, "dipole_D": -0.89, "starts_tried": 7}, {"distance_Å": 1.1, "screening": 0.00522, "electrons": "32 σ, 36 π, 12 δ", "spin": 0, "S²": 0.0, "highest_filled_level_eV": -5.69, "dipole_D": -0.42, "starts_tried": 10}, {"distance_Å": 1.2, "screening": 0.00367, "electrons": "33 σ, 35 π, 12 δ", "spin": 2, "S²": 2.0, "highest_filled_level_eV": -5.17, "dipole_D": 0.09, "spin_in_other_methods": {"ωB97M-V": 0, "Hartree–Fock": 0, "MP2": 0, "CCSD(T)": 0}, "next_configuration_eV": 0.11, "starts_tried": 16}, {"distance_Å": 1.3, "screening": 0.00252, "electrons": "34 σ, 34 π, 12 δ", "spin": 2, "S²": 2.01, "highest_filled_level_eV": -5.6, "dipole_D": -0.69, "next_configuration_eV": 0.74, "starts_tried": 15}, {"distance_Å": 1.4, "screening": 0.00169, "electrons": "34 σ, 34 π, 12 δ", "spin": 2, "S²": 2.01, "highest_filled_level_eV": -4.98, "dipole_D": -1.19, "next_configuration_eV": 0.45, "starts_tried": 18}, {"distance_Å": 1.5, "screening": 0.0011, "electrons": "34 σ, 34 π, 12 δ", "spin": 2, "S²": 2.01, "highest_filled_level_eV": -4.51, "dipole_D": -1.51, "next_configuration_eV": 0.14, "starts_tried": 17}, {"distance_Å": 1.6, "screening": 0.000664, "electrons": "34 σ, 35 π, 11 δ", "spin": 2, "S²": 2.01, "highest_filled_level_eV": -4.79, "dipole_D": -2.12, "next_configuration_eV": 0.08, "starts_tried": 20}, {"distance_Å": 1.8, "screening": 0.000111, "electrons": "34 σ, 35 π, 11 δ", "spin": 2, "S²": 2.01, "highest_filled_level_eV": -4.69, "dipole_D": -2.6, "spin_in_other_methods": {"Hartree–Fock": 4}, "next_configuration_eV": 0.36, "starts_tried": 22}, {"distance_Å": 2.0, "screening": -0.000173, "electrons": "34 σ, 35 π, 11 δ", "spin": 2, "S²": 2.01, "highest_filled_level_eV": -4.67, "dipole_D": -3.1, "spin_in_other_methods": {"Hartree–Fock": 4}, "next_configuration_eV": 0.44, "starts_tried": 26}, {"distance_Å": 2.2, "screening": -0.000307, "electrons": "34 σ, 35 π, 11 δ", "spin": 2, "S²": 2.01, "highest_filled_level_eV": -4.71, "dipole_D": -3.64, "spin_in_other_methods": {"Hartree–Fock": 4}, "next_configuration_eV": 0.27, "starts_tried": 30}]}, "convergence_with_the_basis": [{"distance_Å": 0.45, "r²SCAN_eV": {"double_zeta": 3037.2, "triple_zeta": 2987.9, "quadruple_zeta": 2977.8}, "triple_over_quadruple_in_%": 0.3}, {"distance_Å": 0.9, "r²SCAN_eV": {"double_zeta": 259.3, "triple_zeta": 255.1, "quadruple_zeta": 254.6}, "triple_over_quadruple_in_%": 0.2}, {"distance_Å": 1.4, "r²SCAN_eV": {"double_zeta": 25.37, "triple_zeta": 24.85, "quadruple_zeta": 24.75}, "triple_over_quadruple_in_%": 0.4}, {"distance_Å": 1.8, "r²SCAN_eV": {"double_zeta": 1.405, "triple_zeta": 1.274, "quadruple_zeta": 1.263}, "triple_over_quadruple_in_%": 0.9}], "against_VASP": {"about": "How close VASP's PAW files can come. These are other runs than those above: r²SCAN without spin and with Fermi smearing of 0.3 eV, for the pair and its atoms, so that both codes treat spin and occupations alike. The values are free energies. VASP had its PBE-made files, a cubic box of 11 Å and the stated cutoff. Its error is against PySCF with all electrons, and includes those of its frozen cores, its overlapping spheres, its cutoff and its box, and that of PySCF's basis. The box's reached 3.5% in tests with Cs, at 3 eV. VASP's error is given as a percentage only where the all-electron repulsion is over 3 eV. A null is a run that didn't converge or finish, as VASP's may not where its spheres overlap far.", "values": [{"distance_Å": 1.0, "all_electrons_eV": 155.8, "VASP_eV": {"Co and I at 400 eV": 38.93, "Co_pv and I at 400 eV": 31.79, "Co_sv_GW and I_sv_GW at 900 eV": 152.4}, "error_in_%": {"Co and I at 400 eV": -75.0, "Co_pv and I at 400 eV": -79.6, "Co_sv_GW and I_sv_GW at 900 eV": -2.1}}, {"distance_Å": 1.1, "all_electrons_eV": 96.54, "VASP_eV": {"Co and I at 400 eV": 30.11, "Co_pv and I at 400 eV": 23.99, "Co_sv_GW and I_sv_GW at 900 eV": 95.0}, "error_in_%": {"Co and I at 400 eV": -68.8, "Co_pv and I at 400 eV": -75.2, "Co_sv_GW and I_sv_GW at 900 eV": -1.6}}, {"distance_Å": 1.2, "all_electrons_eV": 61.37, "VASP_eV": {"Co and I at 400 eV": 25.53, "Co_pv and I at 400 eV": 21.79, "Co_sv_GW and I_sv_GW at 900 eV": 61.21}, "error_in_%": {"Co and I at 400 eV": -58.4, "Co_pv and I at 400 eV": -64.5, "Co_sv_GW and I_sv_GW at 900 eV": -0.3}}, {"distance_Å": 1.3, "all_electrons_eV": 38.75, "VASP_eV": {"Co and I at 400 eV": 21.28, "Co_pv and I at 400 eV": 19.47, "Co_sv_GW and I_sv_GW at 900 eV": 38.93}, "error_in_%": {"Co and I at 400 eV": -45.1, "Co_pv and I at 400 eV": -49.8, "Co_sv_GW and I_sv_GW at 900 eV": 0.5}}, {"distance_Å": 1.4, "all_electrons_eV": 23.72, "VASP_eV": {"Co and I at 400 eV": 16.05, "Co_pv and I at 400 eV": 15.46, "Co_sv_GW and I_sv_GW at 900 eV": 23.91}, "error_in_%": {"Co and I at 400 eV": -32.3, "Co_pv and I at 400 eV": -34.8, "Co_sv_GW and I_sv_GW at 900 eV": 0.8}}, {"distance_Å": 1.5, "all_electrons_eV": 13.93, "VASP_eV": {"Co and I at 400 eV": 10.82, "Co_pv and I at 400 eV": 10.86, "Co_sv_GW and I_sv_GW at 900 eV": 14.0}, "error_in_%": {"Co and I at 400 eV": -22.3, "Co_pv and I at 400 eV": -22.0, "Co_sv_GW and I_sv_GW at 900 eV": 0.5}}, {"distance_Å": 1.6, "all_electrons_eV": 7.525, "VASP_eV": {"Co and I at 400 eV": 6.385, "Co_pv and I at 400 eV": 6.579, "Co_sv_GW and I_sv_GW at 900 eV": 7.532}, "error_in_%": {"Co and I at 400 eV": -15.1, "Co_pv and I at 400 eV": -12.6, "Co_sv_GW and I_sv_GW at 900 eV": 0.1}}, {"distance_Å": 1.8, "all_electrons_eV": 0.618, "VASP_eV": {"Co and I at 400 eV": 0.502, "Co_pv and I at 400 eV": 0.545, "Co_sv_GW and I_sv_GW at 900 eV": 0.606}}, {"distance_Å": 2.0, "all_electrons_eV": -2.167, "VASP_eV": {"Co and I at 400 eV": -2.191, "Co_pv and I at 400 eV": -2.193, "Co_sv_GW and I_sv_GW at 900 eV": -2.17}}, {"distance_Å": 2.2, "all_electrons_eV": -3.085, "VASP_eV": {"Co and I at 400 eV": -3.083, "Co_pv and I at 400 eV": -3.086, "Co_sv_GW and I_sv_GW at 900 eV": -3.079}}]}, "notes_on_the_results": {"doubts": ["CCSD(T) gave no result at 0.3 Å, as it or its Hartree–Fock run didn't converge, or its frozen orbitals had no gap above them in the smaller basis."]}, "run_times": ["a free atom's levels in PySCF, in r²SCAN and then Hartree–Fock, to choose its frozen core, 2 runs (1 atoms): 7 to 10 s each on 16 vCPUs (AMD EPYC).", "all-electron runs of a free atom in PySCF: a search of its configurations in r²SCAN, and then LDA, PBE0, ωB97M-V, Hartree–Fock, MP2 and CCSD(T), 2 runs (1 atoms): 57 to 205 s each on 16 vCPUs (AMD EPYC).", "all-electron runs of the pair at each distance in PySCF: a search of its configurations in r²SCAN, and then LDA, PBE0, ωB97M-V, Hartree–Fock, MP2 and CCSD(T) (2 atoms): 4,118 s on 32 vCPUs (Intel Xeon).", "a search of the pair's configurations, in all-electron Hartree–Fock in PySCF (2 atoms): 4,565 s on 16 vCPUs (AMD EPYC).", "all-electron runs of a free atom in PySCF, from each high-spin filling of its s and d orbitals: r²SCAN, LDA, PBE0, ωB97M-V, Hartree–Fock, MP2 and CCSD(T) (1 atoms): 135 s on 16 vCPUs (Intel Xeon).", "all-electron r²SCAN single points without spin in PySCF, of the pair and its atoms (2 atoms): 175 s on 16 vCPUs (Intel Xeon)."]}